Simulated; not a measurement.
{"formula": "CsCO3", "space_group": "P2_1/c", "property": "relaxed structure and formation energy", "method": {"name": "r²SCAN", "program": "dft", "known_error": "On oxides and halides in our tests, it missed measured formation enthalpies by 0.07 eV per atom and volumes by 1% on average. Its competing phases and elements may have used any of our builds. Put on one zero, their energies agreed within 0.13 meV per atom in nine of ten, but about one magnetic run in fifty ended in another state."}, "notes": ["The hull is built from a list of measured and predicted phases of these elements, in the same method. Most of those were relaxed by a learned potential and then loosely by DFT, which in a few left the potential's cell as it was.", "A label such as O1 counts that element's sites, in the structure's order.", "The formation energy is relative to bcc Cs, graphite and O₂ molecules.", "The gap in r²SCAN is typically 20 to 30% too narrow, by our tests."], "caution": "Some of these results are doubtful; see the notes after them.", "structure": {"cell": {"a": 5.334, "b": 5.989, "c": 11.178, "beta": 88.15}, "sites": [["Cs", "4e", 0.0466, 0.2157, 0.3593], ["C", "4e", 0.4523, 0.7356, 0.4], ["O", "4e", 0.2221, 0.7162, 0.3935], ["O", "4e", 0.3983, 0.1254, 0.6437], ["O", "4e", 0.4132, 0.0783, 0.0321]], "relaxed_in": "r²SCAN", "before_relaxation": {"source": "a calculated one from the Alexandria database", "space_group": "P2_1/c", "cell": {"a": 5.504, "b": 6.003, "c": 11.559, "beta": 90.24}, "sites": [["Cs", "4e", 0.0108, 0.2353, 0.3653], ["C", "4e", 0.4733, 0.7304, 0.3936], ["O", "4e", 0.2465, 0.7407, 0.3901], ["O", "4e", 0.365, 0.1583, 0.6566], ["O", "4e", 0.4081, 0.0703, 0.0348]]}}, "values": {"formation_energy_eV_per_atom": -1.53, "energy_above_hull_meV_per_atom": 52, "cohesive_energy_eV_per_atom": 4.89, "band_gap_eV": 4.91, "gap_is_direct": false, "least_direct_gap_eV": 4.93, "density_g_per_cm3": 3.59, "volume_Å3_per_atom": 17.85, "magnetic_order": "none", "dimensions_of_bonding": 3, "is_polar": false, "nearest_neighbours_Å": {"C–O": 1.24, "Cs–O": 3.05}, "neighbours": {"Cs": "9 O at 3.05 to 3.60 Å [2 more O at 3.78 to 3.84 Å]", "C": "3 O (2 at 1.24 and 1 at 1.42 Å, the nearest two 132° apart)", "O1": "1 C at 1.24 Å and 4 Cs at 3.10 to 3.21 Å", "O2": "1 C at 1.24 Å and 3 Cs (1 at 3.13, 1 at 3.15 and 1 at 3.60 Å)", "O3": "1 C at 1.42 Å, 1 O at 1.49 Å (C–O–O 111°) and 2 Cs at 3.05 and 3.47 Å"}, "shortest_distances_of_other_pairs_Å": {"Cs–C": 3.64, "Cs–Cs": 3.91}, "lowest_mixture_of_other_formulas": [{"formula": "Cs2C2O5", "space_group": "P2_1", "share_of_atoms": 0.9, "formation_energy_eV_per_atom": -1.755, "structure_is_from": "our own calculations"}, {"formula": "O2", "space_group": "C2/m", "share_of_atoms": 0.1, "formation_energy_eV_per_atom": -0.028, "structure_is_from": "the Materials Project"}], "energy_above_that_mixture_meV_per_atom": 52}, "notes_on_the_results": {"notes": ["DFT reaches this structure both by itself and after a learned potential has taken the relaxation's first steps. No distortion of lower symmetry was looked for, except any that an order of spins or orbitals brings, so the crystal may be unstable against one.", "Another structure of this formula, one built by analogy with a form of RbCO₃, in space group C2/c, lies 11 meV per atom below the crystal. That structure has a formation energy of −1.541 eV per atom and 17.9 Å³ per atom, and is listed with 40 atoms in its primitive cell. On its own mesh of k-points, that structure's gap is 5.1 eV in r²SCAN.", "No moments survive from a start with parallel spins.", "The band gap is indirect, from Γ to a point near k = (0, 0.2, 0). At their nearest, the two edges' k-points lie 0.21 Å⁻¹ apart. The least direct gap lies at Γ. Here k is in the reciprocal axes of the conventional cell."]}, "run_times": {"relaxation_and_ground_state": ["The learned potential PET-MAD, first guess at the structure, which DFT may not use (20 atoms): 22 s on 4 vCPUs (Intel Xeon).", "r²SCAN single point, 2 runs (20 atoms, 24 k-points, spin-polarised): 18 to 33 s each on 4 vCPUs.", "r²SCAN single point (20 atoms, 120 k-points): 8 s on 16 vCPUs (AMD EPYC).", "r²SCAN relaxation, 2 runs (20 atoms): 10 s (24 k-points, 9 steps) and 16 s (18 k-points, 16 steps) on 16 vCPUs (AMD EPYC).", "r²SCAN single point with band energies (20 atoms, 24 k-points, bands at 84 k-points): 13 s on 16 vCPUs (AMD EPYC).", "r²SCAN single point with band energies (20 atoms, 24 k-points, bands at 14 k-points): 14 s on 4 vCPUs (AMD EPYC).", "Together these used 18 vCPU-minutes."]}}